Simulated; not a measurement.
{"formula": "HfCuGa", "space_group": "P-6m2", "property": "optical response and colour of a metal", "method": {"name": "r²SCAN", "program": "dft", "known_error": "In our tests on 21 metals, its reflectance near 633 nm missed the measured one by 4 percentage points in the median, but by 19 to 28 in copper, TiN and AuAl₂, and in an earlier test by 38 in VN."}, "notes": ["The spectrum is that of independent particles, without local fields or spin–orbit coupling. The free electrons' damping isn't calculated, but taken as 0.1 eV. The transitions between bands are smeared by 0.1 eV, and their lifetimes, which would smooth peaks and dips, are left out.", "A reflectance is a flat surface's at normal incidence, and the colour is that of its mirror reflection in daylight. They and ε are means over polarisations. The film is free-standing and has that mean ε, and the sunlight is AM1.5G. The sphere is far smaller than the wavelength, and a value for a range is a mean over photon energy.", "r²SCAN puts the filled d bands of Cu too high, so any transitions from them begin too low, in a true metal by some tenths of an eV.", "The lowest plasmon is taken as the first energy at which ε₁ rises through zero with an ε₂ under 2, or under 5 if that zero is sharp. The strongest peak of energy loss can lie far higher. Over 8 eV ε₁ often grazes zero, so the plasmon can be many eV wide, and another zero could have counted. Its energy hasn't been tested against measurement."], "caution": "The crystal's structure or ground state is in some doubt; see the notes after the results.", "values": {"unscreened_plasma_energy_of_free_electrons_eV": 2.88, "least_unscreened_plasma_energy_over_polarisations_eV": 2.05, "polarisation_of_plasmon_and_onset": "across c", "lowest_plasmon_eV": 14.27, "interband_onset_eV": null, "reflectance_percent": {"450 nm": 43, "550 nm": 48, "633 nm": 54, "650 nm": 55}, "permittivity_at_633_nm": {"ε1": -1.6, "ε2": 19}, "interband_ε2": {"0.5 eV": 14, "0.75 eV": 39, "1 eV": 21, "1.25 eV": 27, "1.5 eV": 38, "2 eV": 18, "3 eV": 11, "5 eV": 13}, "plasmonic_quality_−ε1/ε2_at_633_nm": 0.08, "colour_CIELAB": {"L*": 75, "a*": 3, "b*": 6, "C*": 7}, "sunlight_absorbed_by_an_opaque_piece_percent": 47, "daylight_through_a_10_nm_film_percent": 29, "width_of_hyperbolic_range_eV": 0.01, "absorption_of_a_small_sphere_in_water_um2_per_um3": {"400 to 700 nm": 15, "700 to 1350 nm": 4.3}, "mean_interband_ε2_from_800_to_2500_nm": 30}, "structure": {"cell": {"a": 4.141, "c": 6.485}, "sites": [["Hf", "1a", 0, 0, 0], ["Hf", "1b", 0, 0, 0.5], ["Cu", "2h", "1/3", "2/3", 0.2056], ["Ga", "2i", "2/3", "1/3", 0.2726]], "relaxed_in": "r²SCAN", "starting_structure": "a calculated one from the Alexandria database"}, "ground_state": {"method": "r²SCAN", "program": "dft", "energy_above_hull_meV_per_atom": 18, "magnetic_order": "none"}, "notes_on_the_results": {"notes": ["The free electrons' plasma energy is 2.88 eV (3.2 across c and 2.0 along c). The plasmon is given for light polarised across c, where the crystal conducts best. That polarisation's ε₁ first rises through zero at 0.42 eV, but with an ε₂ of 20 that is too damped to count as a plasmon. The lowest zero that is sharp, or has little loss, is the plasmon at 14.27 eV.", "Up to 8 eV, the mean ε₂ of the transitions between bands has local peaks of 41 at 0.7 eV, 39 at 1.5 eV and 13 at 4.5 eV. For light polarised across c, the ε₂ of the transitions between bands is already over 1 at 0.3 eV, the lowest energy that is looked at, so no onset is given. A clear window, in which it stays under 1 just above the plasmon, is looked for only where the plasmon lies under 5 eV.", "At 633 nm, by axis, ε is 3.0 + 17i across c and −11 + 23i along c. Depending on the polarisation, it reflects 49% across c and 66% along c, a contrast of 17 points.", "The absorption of a small sphere of it in water has no strong, clear peak between 0.5 and 5 eV, but rises to 40 μm² per μm³ by 5 eV. The sphere's plasmon needs ε₁ near −3.5 and a small ε₂.", "From 1.56 eV to 3.10 eV, ε₁ is negative for one polarisation and positive for another, and that is the widest of several such stretches. But to count as hyperbolic it has to be larger in size than ε₂ in both, and no such range is 0.05 eV wide. Within that stretch it comes nearest at 1.67 eV, where ε is 5.6 + 23i across c and −12 + 49i along c.", "The remaining notes are on the crystal's structure and ground state.", "The crystal lies 18 meV per atom above another structure of this formula, one from Alexandria in space group P6_3mc."]}, "run_times": {"this_property": ["r²SCAN single point with independent-particle optics (6 atoms, 847 k-points, 99 bands, k·p interpolation between the k-points): 1.8 min on 4 vCPUs (Intel Xeon)."]}}